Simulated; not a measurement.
{"formula": "CuMn5(PO4)6", "space_group": "P1", "property": "magnetic ground state among collinear orders", "method": {"name": "r²SCAN+U (U = 3 eV on Cu and 1.7 eV on Mn)", "program": "dft", "known_error": "On oxides and halides with a U in our tests, it told rightly whether a magnet has a net moment or is an antiferromagnet in 158 of 184, missed measured ordered moments by 0.3 μB on average, and gave an order to 10 of 11 that really have none. Its competing phases and elements may have used any of our builds. Put on one zero, their energies agreed within 0.13 meV per atom in nine of ten, but about one magnetic run in fifty ended in another state."}, "notes": ["The moments are spins alone, and a site's is that within a sphere whose radius is about 0.4 of its atom's shortest bond.", "A label such as Mn4 counts that element's sites, in the structure's order.", "In our tests on ten oxides and oxychlorides of divalent Cu, the gap in r²SCAN with a U missed measured ones by 0.4 eV on average, and was from 1.0 too narrow to 0.4 too wide.", "Where Cu is beyond divalent, the gap and the moments can be false: r²SCAN with a U gave both to LaCuO₃, whose films are paramagnetic metals (Wang et al., arXiv:2504.07369, 2025).", "With a U, an order of the d orbitals can distort a crystal far more than it really does."], "caution": "Some of these results are doubtful; see the notes after them.", "values": {"magnetic_order": "ferrimagnetic", "kind_of_order_is_decided_in_this_method": false, "net_moment_μB_per_formula_unit": 14.0, "magnetisation_T": 0.39, "site_moments_μB": {"Cu": 0.8, "Mn4": 4.19, "Mn2": 2.67, "Mn5": -2.45, "Mn3": 4.3, "Mn1": 2.6, "O1": 0.05, "O24": 0.05}, "list_of_orders": [{"order": "the ground state's order (spins opposed in none of the Cu–Mn4 pairs at 2.91 Å, all of the Mn3–Mn5 pairs at 2.96 Å, none of the Cu–Mn1 pairs at 4.41 Å, all of the Mn2–Mn5 pairs at 4.42 Å and none of the Cu–Mn3 pairs at 4.81 Å)", "energy_meV_per_magnetic_atom": -1.7}, {"order": "spins opposed in all of the Cu–Mn4 pairs at 2.91 Å, all of the Mn3–Mn5 pairs at 2.96 Å, all of the Cu–Mn1 pairs at 4.41 Å, all of the Mn2–Mn5 pairs at 4.42 Å and all of the Cu–Mn3 pairs at 4.81 Å", "energy_meV_per_magnetic_atom": -1.5}, {"order": "parallel spins", "energy_meV_per_magnetic_atom": 0}, {"order": "Cu opposed to Mn (spins opposed in all of the Cu–Mn4 pairs at 2.91 Å, none of the Mn3–Mn5 pairs at 2.96 Å, all of the Cu–Mn1 pairs at 4.41 Å, none of the Mn2–Mn5 pairs at 4.42 Å and all of the Cu–Mn3 pairs at 4.81 Å)", "energy_meV_per_magnetic_atom": 0.4}]}, "structure": {"cell": {"a": 8.356, "b": 8.398, "c": 8.402, "alpha": 90.8, "beta": 119.77, "gamma": 119.09}, "sites": [["Cu", "1a", 0, 0, 0], ["Mn", "1a", 0.424, 0.6379, 0.2189], ["Mn", "1a", 0.4295, 0.1419, 0.7208], ["Mn", "1a", 0.7186, 0.0749, 0.3699], ["Mn", "1a", 0.7201, 0.5796, 0.8688], ["Mn", "1a", 0.9981, 0.5028, 0.5066], ["P", "1a", 0.2104, 0.3181, 0.8167], ["P", "1a", 0.2163, 0.8197, 0.9019], ["P", "1a", 0.4901, 0.8153, 0.6059], ["P", "1a", 0.5001, 0.3134, 0.4049], ["P", "1a", 0.9215, 0.8135, 0.3304], ["P", "1a", 0.9219, 0.3175, 0.111], ["O", "1a", 0.023, 0.8047, 0.8943], ["O", "1a", 0.0488, 0.1329, 0.8176], ["O", "1a", 0.0709, 0.3296, 0.6118], ["O", "1a", 0.1183, 0.6349, 0.7545], ["O", "1a", 0.1379, 0.0026, 0.4932], ["O", "1a", 0.1398, 0.5039, 0.1653], ["O", "1a", 0.2455, 0.6524, 0.5083], ["O", "1a", 0.307, 0.1251, 0.2469], ["O", "1a", 0.3396, 0.5015, 0.9859], ["O", "1a", 0.3589, 0.0035, 0.8753], ["O", "1a", 0.3864, 0.8305, 0.1073], ["O", "1a", 0.407, 0.3281, 0.8268], ["O", "1a", 0.511, 0.4946, 0.3633], ["O", "1a", 0.5149, 0.3321, 0.5984], ["O", "1a", 0.5315, 0.013, 0.6616], ["O", "1a", 0.539, 0.8266, 0.4479], ["O", "1a", 0.64, 0.7789, 0.7736], ["O", "1a", 0.7128, 0.3194, 0.4587], ["O", "1a", 0.73, 0.8321, 0.2961], ["O", "1a", 0.7425, 0.3294, 0.9311], ["O", "1a", 0.8709, 0.321, 0.2663], ["O", "1a", 0.8823, 0.6373, 0.3955], ["O", "1a", 0.9042, 0.78, 0.1441], ["O", "1a", 0.9084, 0.1348, 0.0789]], "relaxed_in": "r²SCAN+U (U = 3 eV on Cu and 1.7 eV on Mn)", "starting_structure": "a calculated one from the Materials Project"}, "ground_state": {"method": "r²SCAN+U", "program": "dft", "energy_above_hull_meV_per_atom": 72}, "notes_on_the_results": {"notes": ["By their coarse meshes of k-points, the list's energies can be several meV off.", "The crystal's relaxation moved far from the starting structure.", "The crystal's relaxation began in space group R3 with 36 atoms in the primitive cell, and didn't keep that symmetry.", "The magnetic order is undecided, since the lowest states are too close to rank with confidence. One of them has a net moment of 12.0 μB per formula unit, and the values are for another. Spins are parallel out to 2.91 Å, and opposed in all of the Mn3–Mn5 pairs at 2.96 Å and in none of the Mn1–Mn3 pairs at 3.02 Å.", "This is the lowest state found from 86 collinear starts. The list's distances and energies, per Cu or Mn atom, are from rougher runs with fewer k-points, on the structure relaxed from parallel spins. With the full k-points, and relaxed only where that promised a gain, this state lies 1.7 meV per Cu or Mn atom below parallel spins. Relaxing this order promised next to no gain, so its structure is the one to which the parallel start relaxed. In the rougher runs, an opposed order at +2.0 meV per Cu or Mn atom has a gap in r²SCAN+U that is 0.28 eV wider than parallel spins'. The list leaves out further states, from +0.2 up.", "The electrons with a U may settle in several states, and this is the lowest that a search found in this cell. The orbitals with a U have less symmetry than the starting structure, and the atoms were free to follow. A run that starts from free atoms' orbitals, with high parallel spins, ends instead in a metal. That lies 5 meV per atom above the lowest state that a search of the orbitals finds, with both on a starting guess that a learned potential had relaxed and DFT hadn't."]}}